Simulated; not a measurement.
{"formula": "ScSe", "space_group": "Cmcm", "property": "plasma frequency and Fermi velocity", "method": {"name": "r²SCAN+rVV10", "program": "The DFT code and BoltzTraP2 26.3.1", "known_error": "In our tests on 28 metals, its plasma frequencies missed the measured ones by 13% in the median and were mostly too high, most of all in the magnets Fe and FeSn, at 1.7 and 2.6 times the measured."}, "notes": ["BoltzTraP2 interpolated the bands from 384 irreducible k-points. The sums over the Fermi surface are at 300 K, without spin–orbit coupling. The plasma frequency is Drude's, unscreened. All electrons are taken to have one mean free path λ, which isn't calculated. Correlations that make electrons heavier are left out."], "caution": "The crystal's structure or ground state is in some doubt; see the notes after the results.", "values": {"plasma_frequency_eV": 3.17, "rms_fermi_velocity_1e5_m_per_s": 4.49, "resistivity_times_mean_free_path_1e-16_ohm_m2": 23.5, "lowest_plasma_frequency_eV": 1.62, "highest_plasma_frequency_eV": 3.8, "resistivity_times_mean_free_path_along_best_axis_1e-16_ohm_m2": 16.8, "resistivity_times_mean_free_path_along_worst_axis_1e-16_ohm_m2": 68.9}, "structure": {"cell": {"a": 3.702, "b": 13.07, "c": 3.707}, "sites": [["Sc", "4c", 0, 0.1692, 0.25], ["Se", "4c", 0, 0.3773, 0.25]], "relaxed_in": "r²SCAN+rVV10", "starting_structure": "a calculated one from the Alexandria database"}, "ground_state": {"method": "r²SCAN+rVV10", "program": "dft", "energy_above_hull_meV_per_atom": 140, "magnetic_order": "none"}, "notes_on_the_results": {"notes": ["The plasma frequency is 3.80 eV along a, 3.64 along c and 1.62 along b, with a root mean square of 3.17. On their own k-mesh, these sums have 0.43 states per eV and atom at the Fermi level.", "The resistivity times λ is 16.8 × 10⁻¹⁶ Ω m² along a, 18.7 along c and 68.9 along b, with a harmonic mean of 23.5.", "The remaining notes are on the crystal's structure and ground state.", "The crystal lies 140 meV per atom above another structure of this formula, one built by analogy with a form of ScTe, in space group P6_3/mmc.", "Another structure of this formula, a measured one (COD 1537916) in space group Fm-3m, lies 107 meV per atom below the crystal."]}, "run_times": {"this_property": ["r²SCAN+rVV10 single point with band energies, 2 runs (4 atoms, 540 k-points): 23 s (bands at 152 k-points) and 24 s (bands at 320 k-points) on 4 vCPUs (Intel Xeon).", "r²SCAN+rVV10 single point with band energies (4 atoms, 540 k-points, bands at 384 k-points): 9 s on 16 vCPUs (Intel Xeon).", "BoltzTraP2, band interpolation and Boltzmann transport, 2 runs (4 atoms, 2 bands): 4 s (152 irreducible k-points) and 4 s (384 irreducible k-points) on 4 vCPUs (AMD EPYC).", "Together these used 6.1 vCPU-minutes."]}}